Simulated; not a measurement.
{"formula": "Pd5As", "space_group": "C2/m", "property": "surface energy and work function", "of": {"face": "(0 0 1)", "termination": "half a plane of Pd, with Pd at 1.24 Å beneath it as cut"}, "method": {"name": "r²SCAN on a slab", "program": "dft", "known_error": "In our r²SCAN tests, work functions were 0.2 eV too low on average and up to 0.7 (37 faces of 16 crystals), and five elements' mean surface energies within 21% of measurement; compounds' are untested."}, "notes": ["The surface stress is rough: in our test on one face of a metal, it went from 0.8 to 1.9 N/m with the mesh and the thickness.", "The cut leaves half of one plane on each side, and a face that ends in a whole plane can have very different values.", "The cut breaks 37.1 Pd–Pd (2.76 to 2.88 Å) and 9.3 Pd–As (2.49 Å) bonds per nm², for the two new faces together.", "The slab is bare and stoichiometric. A learned potential (PET-OMat) chose its cut and starting positions, from which r²SCAN relaxed it. A reconstruction may have been missed, and no other thickness was tried.", "The remaining notes are on the crystal's structure and ground state.", "A measured crystal that otherwise matches it is reported with a distortion to a lower symmetry, which the calculated one lacks."], "values": {"surface_energy_J_per_m2": 1.47, "work_function_eV": 4.41, "tensile_surface_stress_averaged_over_directions_N_per_m": 0.6, "outer_atoms_move_out_from_slab_middle_A": {"Pd": -0.24}}, "structure": {"cell": {"a": 5.556, "b": 7.755, "c": 8.515, "beta": 98.83}, "sites": [["Pd", "4g", 0, 0.1832, 0], ["Pd", "4i", 0.2568, 0, 0.5065], ["Pd", "4i", 0.3572, 0, 0.8522], ["Pd", "8j", 0.0372, 0.239, 0.6743], ["As", "4i", 0.2274, 0, 0.2137]], "relaxed_in": "r²SCAN", "starting_structure": "a calculated one from the Materials Project", "slab": {"atoms": 48, "thickness_A": 16.8, "surface_cell": {"a": 5.56, "b": 7.76, "gamma": 90.0}}}, "ground_state": {"method": "r²SCAN", "program": "dft", "energy_above_hull_meV_per_atom": 0, "magnetic_order": "none"}, "notes_on_the_results": {"notes": ["Another cut of this face gives 1.41 J/m², as the mean of its two sides."]}, "run_times": {"this_property": ["The learned potential PET-OMat, first guess at the structure, which DFT may not use (12 atoms): 10 s on 4 vCPUs (AMD EPYC).", "The learned potential PET-OMat, screening and relaxations of candidate slabs, 3 runs (at most 112 atoms): from 39 s (1 face) to 4.0 min (15 faces) on 16 vCPUs (AMD EPYC), summing to 6.2 min.", "r²SCAN relaxation in a fixed cell, 5 runs (cell with vacuum): from 39 s (24 atoms, 64 k-points, 4 steps) to 86 s (36 atoms, 32 k-points, 4 steps) on 16 vCPUs (AMD EPYC), summing to 5.7 min.", "r²SCAN single point, 9 runs: from 30 s (12 atoms, 1,152 k-points) to 1.8 min (36 atoms, 72 k-points, cell with vacuum) on 16 vCPUs (AMD EPYC), summing to 9.8 min.", "Together these used 5.8 vCPU-hours.", "These runs were for 5 cuts of its faces together."]}}